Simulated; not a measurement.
{"formula": "Ca4V2O9", "space_group": "P-3c1", "property": "electronic permittivity and Born charges", "method": {"name": "HSE06 perturbation theory, with the ions held, on the structure from r²SCAN", "program": "dft", "known_error": "In our tests of HSE06 on 19 crystals without moments, the electronic permittivity was typically 2% from the measured one, and at worst 35% too low."}, "notes": ["The indices and the reflectance, at normal incidence, hold well below the gap and above the vibrations, and the polarisability is by Clausius and Mossotti's relation. A single permittivity is a mean over directions, and the single index and the reflectance follow from the mean electronic permittivity. The principal indices are listed lowest first, and the birefringence is their spread.", "Tensors have x along a and y in the plane of a and b, and a Born tensor is that of the atom at its site's listed position, with a row for each direction of the field. An element's sites are numbered in the structure's order.", "The structure's stability wasn't tested in HSE06.", "The remaining notes are on the crystal's structure and ground state.", "In our tests on thirteen oxides of pentavalent V, the gap in r²SCAN was from 13% narrower than the measured one to 30% wider, and more often wider."], "structure": {"cell": {"a": 5.496, "c": 14.283}, "sites": [["Ca", "4d", "1/3", "2/3", 0.0305], ["Ca", "4d", "1/3", "2/3", 0.3034], ["V", "4c", 0, 0, 0.1477], ["O", "6f", 0.2563, 0, 0.25], ["O", "12g", 0.0434, 0.3079, 0.9093]], "relaxed_in": "r²SCAN", "starting_structure": "a guess, made by putting other elements into a known structure and scaling its cell"}, "values": {"electronic_permittivity": 4.07, "refractive_index": 2.02, "principal_refractive_indices": [2.01, 2.022, 2.022], "birefringence": 0.012, "reflectance_below_the_gap": 0.114, "electronic_polarisability_Å3_per_formula_unit": 22.6, "electronic_permittivity_tensor": [[4.09, 0, 0], [0, 4.09, 0], [0, 0, 4.04]], "born_charges_e": [{"site": "Ca1", "mean": 2.94, "tensor": [[2.87, 0.11, 0], [-0.11, 2.87, 0], [0, 0, 3.08]]}, {"site": "Ca2", "mean": 2.4, "tensor": [[2.88, -0.03, 0], [0.03, 2.88, 0], [0, 0, 1.44]]}, {"site": "V", "mean": 5.01, "tensor": [[4.95, 0.07, 0], [-0.07, 4.95, 0], [0, 0, 5.13]]}, {"site": "O1", "mean": -2.23, "tensor": [[-2.95, 0, 0], [0, -1.44, 0.24], [0, 0.2, -2.31]]}, {"site": "O2", "mean": -2.33, "tensor": [[-1.67, 0.74, 0.48], [0.8, -3.26, -0.93], [0.65, -1.18, -2.06]]}]}, "ground_state": {"method": "r²SCAN", "program": "dft", "energy_above_hull_meV_per_atom": 125, "magnetic_order": "none"}, "run_times": {"this_property": ["HSE06 single point (30 atoms, 36 k-points): 23 s on 16 vCPUs (AMD EPYC).", "HSE06 DFPT permittivity and Born charges with their ground state (30 atoms, 36 k-points, further k-points of its own for the field's response): 2.1 min on 32 vCPUs (Intel Xeon).", "Together these used 74 vCPU-minutes."]}}